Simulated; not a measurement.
{"formula": "BaAl2(P2O7)2", "space_group": "P-1", "property": "point defect", "of": {"defect": "Ba vacancy"}, "method": {"name": "HSE06 supercell at one k-point, with the atoms held where r²SCAN left them after a search in PBEsol, and corrected for its size", "program": "VASP 6.6.1, with our DFT code for the band gap and the permittivities, and pydefect 0.10.1 for the correction", "known_error": "This sort of defect wasn't checked systematically, but donors' levels deeper than 0.1 eV were 0.3 eV from measured ones on average, and anion vacancies' 0.5 eV; it binds localised holes less deeply than our study in r²SCAN, by up to 2 eV in the widest gaps."}, "notes": ["Charges from +2 to −2 were calculated, in a supercell of 84 atoms whose images lie 9.6 Å apart. There, at one mean-value k-point, away from Γ, VASP relaxed 46 defect structures with PBEsol, and then, with r²SCAN, the best at each charge that the defect held. A relaxation stops, often at its first step in the second functional, once it is predicted to gain under 4 meV more in the first or 8 meV in the second, and that gain is counted. One that runs out of steps may have up to 50 meV left. The size correction (after Kumagai and Oba) uses a static permittivity of 5.5 to 7.7 by axis.", "Only the nearest neighbours are listed, so longer bonds may be left out.", "The remaining notes are on the crystal's structure and ground state.", "The gap in r²SCAN is typically 20 to 30% too narrow, by our tests."], "caution": "Some of these results are doubtful; see the notes after them.", "structure": {"cell": {"a": 6.041, "b": 6.088, "c": 7.778, "alpha": 96.59, "beta": 102.3, "gamma": 104.67}, "sites": [["Ba", "1a", 0, 0, 0], ["Al", "2i", 0.3775, 0.6907, 0.2293], ["P", "2i", 0.1808, 0.4648, 0.8073], ["P", "2i", 0.4881, 0.2444, 0.3372], ["O", "2i", 0.0747, 0.6762, 0.2627], ["O", "2i", 0.2259, 0.6382, 0.9772], ["O", "2i", 0.2464, 0.6144, 0.6593], ["O", "2i", 0.3238, 0.3692, 0.2371], ["O", "2i", 0.3328, 0.3001, 0.8288], ["O", "2i", 0.4293, 0.0077, 0.2225], ["O", "2i", 0.4789, 0.2409, 0.5271]], "relaxed_in": "r²SCAN", "starting_structure": "a guess, made by putting other elements into another crystal's structure, and relaxing or resizing it with learned potentials"}, "values": {"host_band_gap_eV": 7.47, "stable_charges": [0, -2], "transition_levels": [{"charges": "0/-2", "above_valence_band_eV": 1.35, "below_conduction_band_eV": 6.13}]}, "ground_state": {"method": "r²SCAN", "program": "our DFT code", "energy_above_hull_meV_per_atom": 0, "magnetic_order": "none"}, "notes_on_the_results": {"notes": ["VASP then ran HSE06 on four of the defect's structures and on the perfect cell, with the atoms held. Those are the states that were stable in r²SCAN or might become so, and the hybrid hasn't tested any other charge. The valence-band top is the perfect cell's highest level, moved by r²SCAN's step from its k-point to the true top, and the gap of 7.5 eV is HSE06's by our DFT code.", "As the Fermi level rises through the gap, the defect's charge goes from 0 to −2. (0/−2) lies 1.35 eV above the valence-band top and 6.13 eV below the conduction-band bottom. It takes more than one electron at once (negative U), and there the charge −1 lies 0.14 eV higher. No positive state was found to be stable in the gap (though the crossing (+2/0) lies only 0.16 eV inside the valence band).", "Counting from the valence-band top, the study from r²SCAN's energies, in the same gap, has (0/−1) unsettled at 0.27 eV; (−1/−2) at 2.33 eV. That study's energy at a charge of −1 isn't plain r²SCAN's, whose self-interaction tends to spread a carrier. The trapped hole's energy is taken from its orbital, as calculated in the same structure without that carrier.", "At a charge of −2, its 10 nearest O (at first 2.75 to 3.04 Å away) move about 0.05 Å outwards. At a charge of 0, one O atom nearby moves 2.4 Å, and then has 1 O at 1.48 Å and 1 P at 1.66 Å, while one other O atom moves 2.4 Å towards the site.", "At a charge of 0, HSE06 leaves a force of 1.2 eV/Å, net of any in the perfect cell, on an atom, so that state might gain up to some tenths of an eV by relaxing. With self-interaction taken out, the study in r²SCAN traps a hole 2.33 eV from the valence-band top, at a charge of −1. Methods can differ by half an eV or more on such a carrier, even on one structure.", "At a charge of +1 at least one starting structure didn't settle, or rearranged the whole cell, and is left out. At a charge of 0 or above, the vacancy's holes can bond the anions around it in many ways. So further starting structures brought those anions together, or moved one towards the empty site. The most promising new structures, if any, were also relaxed in r²SCAN, and count where it finds them clearly lower. A still lower one isn't ruled out.", "HSE06 often makes so wide a gap too narrow, by a few tenths of an eV or, in the widest, by over 2 eV, so levels may lie further from one edge or both than is given, and one just inside the true gap may be missed."]}, "run_times": {"this_property": ["Our DFT code, r²SCAN single point (21 atoms, 45 k-points): 14 s on 4 vCPUs (AMD EPYC).", "Our DFT code, HSE06 single point with band energies (21 atoms, 18 k-points, bands at 2 k-points): 75 s on 16 vCPUs (AMD EPYC).", "Our DFT code, r²SCAN single point with band energies (21 atoms, 80 k-points, bands at 4 k-points): 8 s on 16 vCPUs (AMD EPYC).", "Our DFT code, r²SCAN DFPT Γ-point phonons, permittivity and Born charges with their ground state (21 atoms, 45 k-points, further k-points of its own for the field's response): 46 s on 16 vCPUs (AMD EPYC).", "pydefect, finite-size charge corrections, 47 runs: 2 to 5 s each on 4 vCPUs, summing to 2.0 min.", "Its runs, timed or not, include those on the perfect crystal, and the semilocal search for the defect's structures."]}}